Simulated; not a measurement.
{"formula": "Ba2V3O9", "space_group": "P2_1", "property": "effective masses", "method": {"name": "r²SCAN+U without spin–orbit coupling or phonons, as the bare bands' conductivity masses, averaged over each edge's carriers at 300 K", "program": "The DFT code and BoltzTraP2 26.3.1"}, "notes": ["A carrier's mass is the harmonic mean over directions.", "The distance to the next band is the least at one k-point, among the states within 0.1 eV of the edge.", "The moments are held in their order, which a real crystal may have lost at 300 K. Another order, even of nearly the same energy, can halve or double a heavy mass.", "Values are capped at 50 mₑ. A heavier mass is only rough, and the interpolation's noise can make it far too light.", "These masses can depend strongly on the U, and with the same U two codes differed by a quarter in one of our tests. Real carriers in such a crystal may hop as small polarons, which are left out.", "Coordinates of k are in the reciprocal axes of the conventional cell.", "The remaining notes are on the crystal's structure and ground state.", "r²SCAN+U can choose the wrong magnetic order, or give one to a crystal that really has none.", "A U can give moments to a compound with one d electron that really has none, as it does the metal SrVO₃, and VO₂, whose ions really pair."], "caution": "Some of these results are doubtful; see the notes after them.", "structure": {"cell": {"a": 8.341, "b": 5.884, "c": 9.365, "beta": 114.53}, "sites": [["Ba", "2a", 0.2041, 0, 0.0904], ["Ba", "2a", 0.2041, 0.5313, 0.7327], ["V", "2a", 0.0832, 0.5011, 0.309], ["V", "2a", 0.486, 0.506, 0.1828], ["V", "2a", 0.4772, 0.2287, 0.4909], ["O", "2a", 0.0093, 0.7383, 0.2004], ["O", "2a", 0.0178, 0.2816, 0.1811], ["O", "2a", 0.0169, 0.9645, 0.5716], ["O", "2a", 0.2767, 0.5127, 0.049], ["O", "2a", 0.3223, 0.5054, 0.4252], ["O", "2a", 0.3397, 0.0112, 0.4253], ["O", "2a", 0.3792, 0.99, 0.9078], ["O", "2a", 0.4821, 0.7604, 0.702], ["O", "2a", 0.474, 0.2535, 0.7019]], "relaxed_in": "r²SCAN+U (U = 1 eV on V)", "starting_structure": "a measured one from the Crystallography Open Database"}, "values": {"electron_mass_mₑ": 4.2, "electron_masses_by_direction_mₑ": {"along b": 1.4, "at 4° from the normal to the bc plane": "over 50", "at 4° from c": "over 50"}, "electron_density_of_states_mass_mₑ": 9.1, "effective_density_of_conduction_states_at_300_K_per_cm3": 6.9e+20, "conduction_bottom_at": "zone-boundary point k = (0, 0, 0.5)", "distance_to_the_next_conduction_band_of_its_spin_eV": 0.17, "hole_mass_mₑ": "over 50", "hole_masses_by_direction_mₑ": {"along c": "over 50", "along b": "over 50", "normal to the bc plane": "over 50"}, "hole_density_of_states_mass_mₑ": 22, "effective_density_of_valence_states_at_300_K_per_cm3": 2.6e+21, "valence_top_at": "zone-boundary point k = (0.5, 0.5, −0.5)", "distance_to_the_next_valence_band_of_its_spin_eV": 1.1}, "ground_state": {"method": "r²SCAN+U", "program": "dft", "energy_above_hull_meV_per_atom": 0, "magnetic_order": "antiferromagnetic"}, "notes_on_the_results": {"notes": ["Electrons, whose edge lies at the zone-boundary point k = (0, 0, 0.5): 1.40 mₑ along b, 2600 at 4° from the normal to the bc plane and 5400 at 4° from c, with a harmonic mean of 4.19. Their density-of-states mass, with all bands and valleys, is 9.11 mₑ. At the edge's own wavevector, the next band of its spin lies 0.23 eV higher. Among the states within 0.1 eV of the edge, that vertical distance falls to about 0.17 eV.", "Holes, whose edge lies at the zone-boundary point k = (0.5, 0.5, −0.5): 100 mₑ along c, 190 along b and 2900 normal to the bc plane, with a harmonic mean of 190. Their density-of-states mass, with all bands and valleys, is 22.1 mₑ. At the edge's own wavevector, the next band of its spin lies 1.34 eV lower. Among the states within 0.1 eV of the edge, that vertical distance falls to about 1.10 eV.", "The gap of these bands, 1.69 eV, is well under HSE06's, 3.26, but HSE06 can overstate the gaps of such compounds, so either may be the nearer.", "The remaining notes are on the crystal's structure and ground state.", "In rougher runs, whose k-points may differ, another magnetic order has nearly the lowest one's energy, and a gap in r²SCAN+U that is about 0.4 eV narrower."], "on_the_method": {"known_error": "We have no test on magnets or on bands as narrow as its electrons' and holes', whose masses depend strongly on the functional and the U, and whose real carriers often hop as small polarons."}}, "run_times": {"this_property": ["r²SCAN+U single point with band energies, 6 runs (28 atoms, 96 k-points, spin-polarised): from 2.6 min (bands at 1 k-point) to 14 min (bands at 263 k-points) on 16 vCPUs, summing to 38 min.", "BoltzTraP2, band interpolation and Boltzmann transport (28 atoms, 6 bands, 591 irreducible k-points): 8 s on 4 vCPUs (AMD EPYC).", "Together these used 10 vCPU-hours."]}}